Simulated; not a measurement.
{"formula": "GeS2", "space_group": "I4_1/acd", "property": "point defect", "of": {"defect": "As on Ge's site"}, "method": {"name": "r²SCAN+rVV10 supercell at one k-point, searched from several starting structures in PBEsol, corrected for its size, and set against HSE06's band edges", "program": "VASP 6.6.1, with our DFT code for the band edges and the permittivity, and pydefect 0.10.1 for the correction", "known_error": "Twenty donors' levels were 0.15 eV from measured ones on average, but the seven deeper than 0.1 eV were 0.4 off and the worst 1.4; formation energies were 0.5 eV off for Schottky and Frenkel pairs, nearly all in halides, and a like calculation of neutral oxygen vacancies was 0.8 eV off."}, "notes": ["Charges from +1 to −1 were calculated, in a supercell of 48 atoms whose images lie 11.0 Å apart. There, at one mean-value k-point, away from Γ, VASP relaxed eleven defect structures with PBEsol, and then, with r²SCAN+rVV10, the best at each charge that the defect held. A relaxation stops, often at its first step in the second functional, once it is predicted to gain under 4 meV more in the first or 8 meV in the second, and that gain is counted. One that runs out of steps may have up to 50 meV left. The size correction (after Kumagai and Oba) uses a static permittivity of 6.4 to 6.8 by axis.", "The remaining notes are on the crystal's structure and ground state.", "The gap in r²SCAN+rVV10 is typically 20 to 30% too narrow, by our tests."], "caution": "Some of these results are doubtful; see the notes after them.", "values": {"host_band_gap_eV": 3.36, "stable_charges": [1, 0, -1], "transition_levels": [{"charges": "+1/0", "above_valence_band_eV": 1.71, "below_conduction_band_eV": 1.65}, {"charges": "0/-1", "above_valence_band_eV": 2.07, "below_conduction_band_eV": 1.28}], "formation_energy_with_fermi_level_at_valence_band_top_eV": {"+1": -0.5, "0": 1.21, "-1": 3.28}, "formation_energy_with_fermi_level_in_mid_gap_eV": 1.18, "growth_for_these_energies": {"favours_the_defect": "most", "chemical_potentials_from_elements_at_0_K_eV": {"As": -0.43, "Ge": -1.19}, "in_equilibrium_with": ["elemental S", "solid As₂S₃ from the Materials Project"]}, "unpaired_electrons": {"+1": 0, "0": 1, "-1": 0}, "capture_of_a_carrier": {"charge_before": 0, "captures": "hole", "zero_phonon_line_eV": 1.71, "relaxation_energy_eV": 0.65, "mean_phonon_energy_meV": 30, "huang_rhys_factor": 21.7, "classical_barrier_to_nonradiative_capture_eV": 0.43, "emission_peak_if_radiative_eV": 1.06, "emission_width_at_300_K_eV": 0.45}}, "structure": {"origin_choice": 2, "cell": {"a": 11.046, "c": 18.837}, "sites": [["Ge", "32g", 0.0943, 0.1247, 0.3109], ["S", "16d", 0, 0.25, 0.0137], ["S", "16e", 0.2125, 0, 0.25], ["S", "32g", 0.0307, 0.0136, 0.8759]], "relaxed_in": "r²SCAN+rVV10", "starting_structure": "a calculated one from the Materials Project"}, "ground_state": {"method": "r²SCAN+rVV10", "program": "our DFT code", "energy_above_hull_meV_per_atom": 0, "magnetic_order": "none"}, "notes_on_the_results": {"notes": ["Aligned by the mean electrostatic potential, HSE06's valence-band top lies 0.47 eV below r²SCAN+rVV10's, and its conduction-band bottom 0.31 eV above r²SCAN+rVV10's, whose gap is 2.58 eV with the supercell's settings. Unless it is said below, a deep level stays put while those edges move, so its depth changes by that edge's shift.", "At a charge of +1, it has 4 S at 2.20 Å, where Ge had 4 S at 2.22 Å. At a charge of 0, with one unpaired electron and 88% of the atoms' spin on three S and one As, it has 4 S at 2.23 to 2.36 Å, where Ge had 4 S at 2.22 Å. At a charge of −1, it has 4 S at 2.27 to 2.61 Å, where Ge had 4 S at 2.22 Å, and lies 0.4 Å off the site.", "At a charge of 0 the defect can capture a hole from the valence-band top, which frees 1.71 eV. The atoms then move, by 3.6 amu^½ Å in mass-weighted distance, and give 0.65 eV to phonons, so the emission peaks at 1.06 eV. Of that relaxation, 0.05 eV is the correction for the cell's size, mostly for the ions' polarisation beyond it. The motion and its forces are only those within the cell. By the forces that set off that motion, the phonons' mean energy is 30 meV, and so the Huang–Rhys factor is 22. That makes the band 0.33 eV wide at half its height in the cold, and 0.45 eV at 300 K. The two states' parabolas cross 0.43 eV up, which is the classical barrier to capture without light. Any error in HSE06's gap passes into these energies. Stiff modes rule the phonons' mean energy, so the Huang–Rhys factor is a lower bound. In our tests in GaN, this method's emission peaks were 0.15 to 0.9 eV too low.", "With the Fermi level less than 0.50 eV above the valence-band top, or less than 0.07 eV below the conduction-band bottom, its energy is below zero, so it would form until it had pushed the Fermi level back.", "Only the nearest neighbours are listed, so longer bonds may be left out. HSE06 often makes so wide a gap too narrow, by a few tenths of an eV or, in the widest, by over 2 eV, so levels may lie further from one edge or both than is given, and one just inside the true gap may be missed. The edges' error also passes into the formation energies of charged states, and of those with a shallow or localised carrier.", "Another form of this crystal is 2 meV per atom lower, so this one may be unstable to a distortion that this supercell can't hold."]}, "run_times": {"this_property": ["Our DFT code, r²SCAN single point (48 atoms, 2×2×2 k-mesh): 22 s on 4 vCPUs (AMD EPYC).", "Our DFT code, r²SCAN single point (48 atoms, 32 k-points): 20 s on 16 vCPUs (AMD EPYC).", "Our DFT code, r²SCAN single point with band energies, 4 runs (48 atoms): from 15 s (16 k-points, bands at 4 k-points) to 40 s (2×2×2 k-mesh, bands at 31 k-points) on 16 vCPUs (AMD EPYC), summing to 99 s.", "Our DFT code, HSE06 single point with band energies (48 atoms, 9 k-points, bands at 2 k-points): 3.8 min on 32 vCPUs (AMD EPYC).", "Our DFT code, r²SCAN DFPT Γ-point phonons, permittivity and Born charges with their ground state (48 atoms, 16 k-points, further k-points of its own for the field's response): 4.5 min on 16 vCPUs (AMD EPYC).", "pydefect, finite-size charge corrections, 12 runs: 2 to 3 s each on 4 vCPUs (Intel Xeon), summing to 27 s.", "Its runs, timed or not, include those on the perfect crystal, and any on an element, but not those behind its hull of competing phases."]}}